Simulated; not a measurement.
{"material": "amorphous SiO₂/largely crystalline HfO₂ with an oxide layer of 75% Pb and 25% Cs", "family": "dipole layers between amorphous silica and largely crystalline hafnia", "design": {"dopant": "Cs", "codopant": "Pb", "share": 75}, "added_cations_1e14_per_cm2": {"Cs": 1.81, "Pb": 5.44}, "method": "Learned potentials made this structure. NEP89 quenched the two films, and PET-MAD relaxed them, and then, with every mass set to 25 u, melted the middle of the stack at 5000 K, held it at 3200 K for 4.5 ps, cooled it to 1400 K in 9 ps and then to 100 K, and relaxed it. r²SCAN at 500 eV (PAW, Γ point, dipole correction) then relaxed it for up to 12 steps, towards 0.12 eV/Å. Atoms tagged 0 stayed where the potentials put them, and those tagged 2 moved as one body. The undoped stacks' and crystalline oxides' values were calculated beforehand in the DFT code, with the same PAW files. A threshold shift is the vacuum step of a blank, which is the same stack with a layer of HfO₂, less this stack's.", "check_against_measurements": "This method missed its check: for six elements, differences between mean shifts were 0.32 V off, where 0.25 was allowed and predicting no change gives 0.44. That supports a large change's direction, and not its size. The other quantities are unchecked. No measured shift was compared for Cs. No measured shift was compared for Pb.", "limits": "There is no silicon channel, gate metal or fixed charge, and the layer was put at the interface by hand. The potentials have no explicit long-range electrostatics. PET-MAD's energies favour large dipoles more than r²SCAN's do, so it probably exaggerates differences between layers. The slab's free faces can set its gap. The melt's height is fixed by an assumed volume for each oxide, which the added thickness mostly repeats.", "note": "This is one small glass. Its step scatters from glass to glass by 0.6 to 1.2 V, depending on the layer, so only the mean of many is a prediction. A state's shares are as the DFT code divides it among the atoms, and another division would give other shares.", "zero_of_the_shifts": "The blank only adds HfO₂ to HfO₂, which should shift nothing, yet its vacuum step lies 0.26 ± 0.05 V from that of the stack with no layer, for an unknown cause. So the zero of these shifts is unsure by about that much, and those from the blank were mostly more negative than the measured ones.", "threshold_shift_of_all_cells_V": {"mean": -1.32, "standard_error": 0.08, "cells": 127, "mean_from_the_stack_with_no_layer": -1.052}, "r2SCAN": {"vacuum_step_hafnia_less_silica_eV": -0.45, "slab_gap_eV": 3.585, "highest_filled_state_shares": {"O": 0.71, "Si": 0.02, "Hf": 0.02, "Pb": 0.25, "Cs": 0.0}, "lowest_empty_state_shares": {"O": 0.4, "Si": 0.01, "Hf": 0.06, "Pb": 0.52, "Cs": 0.01}, "threshold_shift_V": -0.816, "largest_force_left_eV_per_angstrom": 0.081, "dopants": {"Cs": {"effective_coordination_number": 8.21, "oxygen_bond_angstrom": 3.229, "share_of_its_oxygens_on_Si": 1.0, "share_of_its_oxygens_on_Hf": 0.12}, "Pb": {"effective_coordination_number": 3.64, "oxygen_bond_angstrom": 2.372, "share_of_its_oxygens_on_Si": 0.35, "share_of_its_oxygens_on_Hf": 0.7}}, "Si_O_Si_bridges": 44, "oxygens_on_one_Si": 9, "O_O_bonds": 0}, "structure_from_the_learned_potentials": {"cell_angstrom": [10.5, 10.5, 30.0], "elements": "O O Si O O O O O O Si Si O Si Si Si O O O Si O O O Si O O O Si Si O O Si O O O Si O Si O O Si O O O O O Si O Si O Si Si O O Si Si Si O O O O O Si O O O O Si Si O O O O Hf O O Hf Hf O O Hf O O O Hf O O O O O O O O O Hf O O O Hf Hf O O Hf O Hf O O Hf O Hf O Hf O O O Hf O Hf Hf O O O O O Hf Hf O Hf Hf Hf Hf O O O O O O Hf O O O O Hf O O O Pb O Cs O Cs O Pb Pb O O Pb O Pb Pb", "tags": "011110111000001011111011111000010110111000100010011000110110111011010101211221211111222112112222112221111222212121111222221121121111112211222222111111111111111", "positions_angstrom": [[4.499, 5.243, 8.137], [1.858, 2.994, 10.041], [8.04, 5.542, 10.194], [8.29, 0.292, 14.578], [3.18, 7.497, 11.565], [5.368, 9.921, 7.966], [5.271, 9.238, 11.486], [10.29, 0.028, 13.199], [9.71, 6.877, 13.253], [0.792, 3.009, 8.787], [7.914, 2.068, 6.513], [8.447, 5.785, 8.646], [2.76, 0.124, 5.773], [0.438, 2.083, 6.002], [9.358, 7.846, 11.982], [2.792, 8.955, 5.359], [1.208, 5.67, 14.666], [8.61, 6.857, 10.936], [0.376, 7.025, 14.407], [8.379, 9.09, 12.342], [2.292, 10.319, 12.491], [0.823, 3.657, 5.618], [4.161, 8.409, 10.654], [6.143, 0.897, 9.992], [0.294, 8.544, 11.556], [8.774, 1.546, 11.829], [1.651, 3.49, 11.596], [3.788, 9.513, 8.16], [1.086, 4.467, 8.068], [6.609, 2.054, 5.508], [2.963, 7.455, 6.19], [4.985, 7.401, 9.683], [4.731, 3.863, 5.882], [8.41, 4.176, 11.021], [4.998, 5.789, 9.574], [4.02, 1.155, 5.354], [3.312, 5.889, 11.913], [3.711, 1.09, 14.428], [6.813, 0.471, 12.614], [8.201, 5.135, 7.189], [9.337, 1.757, 5.76], [6.716, 5.608, 6.62], [0.112, 3.309, 12.033], [8.079, 3.522, 7.217], [2.84, 0.066, 7.392], [6.01, 0.874, 8.382], [6.445, 5.346, 10.112], [5.057, 2.26, 6.04], [9.622, 5.495, 6.419], [9.374, 2.844, 11.106], [5.726, 0.312, 11.463], [3.342, 8.028, 7.667], [1.396, 0.926, 5.312], [5.08, 5.308, 6.608], [3.196, 1.128, 12.921], [5.3, 6.726, 17.189], [7.493, 1.018, 7.703], [2.479, 2.574, 12.638], [4.179, 5.743, 13.234], [1.676, 6.366, 6.207], [4.013, 5.142, 10.65], [8.522, 0.19, 12.922], [9.876, 2.721, 9.562], [4.261, 6.503, 5.809], [3.412, 9.51, 9.737], [1.235, 8.383, 13.987], [0.707, 5.04, 6.556], [0.934, 9.47, 12.765], [0.707, 1.94, 7.584], [1.912, 5.065, 11.906], [5.08, 1.998, 7.653], [4.441, 1.2, 11.877], [9.036, 4.745, 23.149], [5.072, 5.765, 18.514], [7.222, 10.196, 19.046], [3.784, 2.159, 24.254], [7.284, 2.16, 24.256], [1.84, 2.058, 19.823], [5.533, 6.108, 24.629], [8.679, 6.632, 17.015], [10.477, 10.217, 18.886], [4.075, 0.064, 18.961], [9.028, 6.694, 19.004], [8.964, 8.837, 19.357], [0.28, 8.882, 22.873], [9.037, 3.303, 24.678], [3.784, 8.881, 22.87], [2.043, 5.966, 18.917], [0.002, 4.233, 19.222], [3.788, 6.16, 22.67], [3.703, 3.828, 19.542], [7.062, 7.884, 20.12], [7.278, 8.88, 22.871], [9.029, 9.994, 23.156], [7.282, 6.161, 22.67], [9.03, 0.86, 24.628], [1.979, 5.011, 21.109], [0.274, 5.974, 20.431], [5.532, 9.998, 23.159], [7.288, 3.631, 22.862], [2.033, 3.301, 24.672], [0.273, 0.83, 20.487], [5.49, 2.241, 20.465], [1.872, 3.871, 18.739], [9.276, 4.681, 16.806], [0.284, 6.162, 22.669], [5.537, 4.748, 23.147], [5.533, 0.863, 24.635], [0.281, 7.404, 24.259], [7.128, 2.2, 18.633], [3.782, 7.406, 24.259], [3.933, 7.806, 20.121], [9.028, 8.549, 24.683], [5.584, 5.083, 20.977], [5.584, 3.593, 18.832], [0.298, 7.936, 20.193], [7.353, 5.96, 20.451], [0.282, 2.158, 24.253], [2.032, 6.106, 24.625], [3.786, 3.63, 22.86], [2.032, 0.859, 24.626], [0.28, 0.911, 22.669], [7.405, 4.621, 18.902], [7.271, 1.109, 20.482], [7.279, 7.405, 24.26], [4.949, 2.75, 17.15], [8.893, 3.265, 18.391], [2.032, 9.993, 23.154], [5.432, 9.028, 19.469], [3.734, 5.838, 20.357], [8.649, 8.74, 17.363], [9.036, 5.149, 21.116], [2.077, 10.299, 21.01], [8.969, 10.153, 21.04], [3.79, 0.911, 22.671], [2.032, 8.548, 24.682], [3.683, 1.168, 20.544], [1.702, 3.211, 16.889], [7.28, 0.911, 22.672], [0.284, 3.631, 22.858], [5.529, 8.552, 24.688], [2.036, 4.745, 23.147], [9.033, 6.108, 24.627], [5.535, 3.305, 24.674], [5.528, 10.287, 21.094], [2.025, 8.614, 18.876], [9.148, 2.094, 20.161], [5.604, 8.511, 14.32], [9.126, 1.87, 16.93], [6.204, 3.489, 13.068], [10.064, 7.36, 15.763], [3.326, 4.838, 15.097], [3.275, 1.342, 16.64], [6.775, 6.402, 16.522], [5.353, 8.301, 17.603], [9.993, 10.183, 15.963], [4.121, 6.557, 16.125], [6.996, 0.819, 16.84], [10.488, 3.542, 15.329]]}, "structure_after_r2SCAN": {"cell_angstrom": [10.5, 10.5, 30.0], "elements": "O O Si O O O O O O Si Si O Si Si Si O O O Si O O O Si O O O Si Si O O Si O O O Si O Si O O Si O O O O O Si O Si O Si Si O O Si Si Si O O O O O Si O O O O Si Si O O O O Hf O O Hf Hf O O Hf O O O Hf O O O O O O O O O Hf O O O Hf Hf O O Hf O Hf O O Hf O Hf O Hf O O O Hf O Hf Hf O O O O O Hf Hf O Hf Hf Hf Hf O O O O O O Hf O O O O Hf O O O Pb O Cs O Cs O Pb Pb O O Pb O Pb Pb", "tags": "011110111000001011111011111000010110111000100010011000110110111011010101211221211111222112112222112221111222212121111222221121121111112211222222111111111111111", "positions_angstrom": [[4.499, 5.243, 8.137], [1.836, 3.011, 10.052], [7.995, 5.692, 10.188], [8.011, 0.604, 14.543], [3.084, 7.576, 11.526], [5.368, 9.921, 7.966], [5.215, 9.302, 11.468], [10.027, 0.298, 13.195], [9.366, 7.168, 13.235], [0.792, 3.009, 8.787], [7.914, 2.068, 6.513], [8.447, 5.785, 8.646], [2.76, 0.124, 5.773], [0.438, 2.083, 6.002], [9.116, 8.114, 11.929], [2.792, 8.955, 5.359], [0.692, 6.04, 14.824], [8.44, 7.102, 10.846], [-0.077, 7.401, 14.472], [8.15, 9.372, 12.248], [2.043, 10.544, 12.551], [0.823, 3.657, 5.618], [4.116, 8.451, 10.646], [6.045, 0.962, 9.984], [0.081, 8.79, 11.571], [8.543, 1.769, 11.777], [1.591, 3.581, 11.582], [3.788, 9.513, 8.16], [1.086, 4.467, 8.068], [6.609, 2.054, 5.508], [2.963, 7.455, 6.19], [4.937, 7.429, 9.689], [4.731, 3.863, 5.882], [8.474, 4.4, 11.05], [4.954, 5.815, 9.586], [4.02, 1.155, 5.354], [3.195, 5.978, 11.905], [3.553, 1.236, 14.464], [6.589, 0.706, 12.608], [8.201, 5.135, 7.189], [9.337, 1.757, 5.76], [6.716, 5.608, 6.62], [0.076, 3.3, 12.031], [8.079, 3.522, 7.217], [2.84, 0.066, 7.392], [6.01, 0.874, 8.382], [6.414, 5.387, 10.098], [5.057, 2.26, 6.04], [9.622, 5.495, 6.419], [9.312, 2.987, 11.084], [5.564, 0.405, 11.441], [3.342, 8.028, 7.667], [1.396, 0.926, 5.312], [5.08, 5.308, 6.608], [3.053, 1.279, 12.952], [4.624, 7.322, 17.185], [7.493, 1.018, 7.703], [2.479, 2.784, 12.66], [3.965, 5.853, 13.282], [1.676, 6.366, 6.207], [3.978, 5.202, 10.695], [8.286, 0.448, 12.894], [9.847, 2.81, 9.549], [4.261, 6.503, 5.809], [3.374, 9.545, 9.719], [0.895, 8.667, 14.047], [0.707, 5.04, 6.556], [0.667, 9.729, 12.799], [0.707, 1.94, 7.584], [1.774, 5.184, 11.821], [5.08, 1.998, 7.653], [4.227, 1.212, 11.826], [8.323, 5.414, 23.117], [4.389, 6.381, 18.519], [6.552, 10.812, 18.989], [3.071, 2.827, 24.222], [6.571, 2.828, 24.224], [1.118, 2.705, 19.819], [4.82, 6.776, 24.597], [8.061, 7.222, 16.986], [9.787, 10.859, 18.884], [3.406, 0.769, 18.908], [8.35, 7.314, 18.96], [8.284, 9.461, 19.332], [-0.433, 9.55, 22.841], [8.324, 3.972, 24.646], [3.071, 9.55, 22.838], [1.367, 6.591, 18.904], [-0.69, 4.864, 19.173], [3.075, 6.828, 22.638], [3.01, 4.416, 19.555], [6.37, 8.517, 20.062], [6.565, 9.548, 22.839], [8.316, 10.662, 23.124], [6.569, 6.83, 22.638], [8.317, 1.528, 24.596], [1.269, 5.644, 21.083], [-0.43, 6.6, 20.394], [4.819, 10.666, 23.127], [6.576, 4.299, 22.83], [1.32, 3.969, 24.64], [-0.437, 1.494, 20.471], [4.821, 2.887, 20.447], [1.187, 4.497, 18.71], [8.583, 5.265, 16.754], [-0.428, 6.83, 22.637], [4.824, 5.416, 23.115], [4.82, 1.531, 24.603], [-0.432, 8.073, 24.227], [6.423, 2.803, 18.56], [3.07, 8.074, 24.227], [3.28, 8.442, 20.123], [8.315, 9.218, 24.651], [4.88, 5.722, 20.957], [4.892, 4.214, 18.804], [-0.422, 8.572, 20.189], [6.64, 6.592, 20.421], [-0.43, 2.826, 24.22], [1.319, 6.774, 24.593], [3.074, 4.298, 22.828], [1.319, 1.527, 24.594], [-0.433, 1.579, 22.637], [6.719, 5.22, 18.904], [6.576, 1.742, 20.438], [6.566, 8.073, 24.228], [4.208, 3.436, 17.12], [8.202, 3.881, 18.354], [1.319, 10.661, 23.122], [4.74, 9.662, 19.431], [3.029, 6.473, 20.336], [8.065, 9.362, 17.31], [8.327, 5.797, 21.083], [1.389, 10.943, 20.959], [8.256, 10.797, 21.006], [3.077, 1.579, 22.639], [1.319, 9.217, 24.649], [2.99, 1.872, 20.512], [1.043, 3.788, 16.888], [6.567, 1.58, 22.64], [-0.428, 4.299, 22.826], [4.816, 9.22, 24.656], [1.323, 5.413, 23.115], [8.32, 6.776, 24.595], [4.822, 3.974, 24.642], [4.825, 10.929, 21.044], [1.336, 9.34, 18.952], [8.438, 2.737, 20.134], [5.099, 8.979, 14.375], [8.516, 2.431, 16.95], [6.016, 3.668, 13.002], [9.502, 7.889, 15.718], [2.868, 5.19, 15.156], [2.746, 1.854, 16.6], [6.143, 7.061, 16.588], [4.589, 8.906, 17.575], [9.602, 10.604, 15.979], [3.524, 7.027, 16.067], [6.547, 1.304, 16.798], [9.89, 4.059, 15.34]]}, "run_times": ["melt and quench of 2 cells with the learned potential PET-MAD, 64 runs (159 atoms): 3,173 to 6,071 s each on 4 vCPUs (AMD EPYC).", "r²SCAN relaxation, 127 runs (159 atoms): 117 to 1,198 s each on 16 vCPUs (AMD EPYC, Intel Xeon).", "HSE06 single point, 4 runs (159 atoms): 474 to 796 s each on 16 vCPUs (AMD EPYC, Intel Xeon)."]}